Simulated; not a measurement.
{"formula": "MnCuAu2", "space_group": "Fm-3m", "property": "Bader charges", "method": {"name": "r²SCAN, with Bader's analysis of the density", "program": "our DFT code", "known_error": "In our tests on over 100 crystals, our DFT code's and VASP's mean charges of an element differed by 0.01 e in the median, and by about 0.3 e at most, in perchlorates, where our DFT code's match a calculation with all the electrons."}, "notes": ["A Bader charge is not an oxidation state: in a salt it's usually smaller, and in an alloy it also counts how the atoms share the space.", "Our own script averages the atoms' charges, and gives any maximum of the density on a bond between two like atoms of a non-metal or metalloid to those atoms.", "Electrons between the atoms, as in an electride, count as an atom's unless the density has a maximum there.", "The values leave out spin–orbit coupling.", "The remaining notes are on the crystal's structure and ground state.", "r²SCAN can give a metal moments that are too large, or that the real one lacks, and can choose the wrong order."], "caution": "The crystal's structure or ground state is in some doubt; see the notes after the results.", "values": {"mean_charges_e": {"Mn": 1.05, "Cu": 0.3, "Au": -0.67}, "mean_basin_volumes_Å3": {"Mn": 10.6, "Cu": 11.6, "Au": 19.9}}, "structure": {"cell": {"a": 6.282}, "sites": [["Mn", "4a", 0, 0, 0], ["Cu", "4b", 0.5, 0.5, 0.5], ["Au", "8c", 0.25, 0.25, 0.25]], "relaxed_in": "r²SCAN", "starting_structure": "a calculated one from the Alexandria database"}, "ground_state": {"method": "r²SCAN", "program": "our DFT code", "energy_above_hull_meV_per_atom": 36, "magnetic_order": "antiferromagnetic", "kind_of_order_is_decided_in_this_method": false}, "notes_on_the_results": {"notes": ["The remaining notes are on the crystal's structure and ground state.", "The magnetic order is undecided, since the lowest states are too close to rank with confidence.", "A non-collinear magnetic order, of which none was calculated, is likely to be lower."]}, "run_times": {"this_property": ["Our DFT code, r²SCAN single point with Bader charges (8 atoms, 1,728 k-points, spin-polarised): 22 s on 16 vCPUs (AMD EPYC)."]}}